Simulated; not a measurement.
{"formula": "Co2Pt", "space_group": "Pnma", "property": "electric field gradients and quadrupole couplings", "method": {"name": "r²SCAN", "program": "dft", "known_error": "These runs use the DFT code's usual PAW data, as the ground state did."}, "notes": ["The gradients are for atoms at rest. Vzz is the tensor's principal value of largest size. A coupling is the size of eQVzz/h, for the isotope's tabulated quadrupole moment Q (Stone, IAEA, INDC(NDS)-0833, 2021). A site's number counts its element's sites in the structure's order.", "Spin–orbit coupling is left out, which can move the gradients at and beside Pt. In our tests it moved some heavy elements' by next to nothing, and Bi's in Bi₂Se₃ by over half.", "We haven't compared a gradient at Pt with measurement, so the known error doesn't cover it.", "The gradients are those of the magnetic state, whose order, uneven filling of the orbitals or slight distortion can give a site a gradient or an asymmetry that the structure's symmetry forbids. Where it makes a site's atoms differ, the largest is given. An NQR line leaves out the hyperfine field of that order, which would split it.", "The remaining notes are on the crystal's structure and ground state.", "r²SCAN puts the magnetic metals Cr, Fe and Co too low in energy beside many of their compounds, so one that has been made can seem unstable, most of all where that element is among its competing phases.", "r²SCAN can give a metal moments that are too large, or that the real one lacks, and can choose the wrong order."], "caution": "Some of these results are doubtful; see the notes after them.", "structure": {"cell": {"a": 5.188, "b": 3.75, "c": 7.731}, "sites": [["Co", "4c", 0.1098, 0.25, 0.2415], ["Co", "4c", 0.12, 0.25, 0.9198], ["Pt", "4c", 0.1333, 0.25, 0.5884]], "relaxed_in": "r²SCAN", "starting_structure": "a calculated one from the Alexandria database"}, "values": {"sites": {"Co1": {"Vzz_1e21_V_per_m2": 3.71, "asymmetry": 0.31, "isotope": "59Co", "quadrupole_coupling_size_MHz": 37.6, "highest_NQR_line_MHz": 7.99}, "Co2": {"Vzz_1e21_V_per_m2": 1.28, "asymmetry": 0.85, "isotope": "59Co", "quadrupole_coupling_size_MHz": 13.0, "highest_NQR_line_MHz": 2.57}, "Pt": {"Vzz_1e21_V_per_m2": 4.75, "asymmetry": 0.38, "Vzz_axis": "at 52° to its shortest bond (to Co)"}}}, "ground_state": {"method": "r²SCAN", "program": "dft", "energy_above_hull_meV_per_atom": 40, "magnetic_order": "ferromagnetic"}, "notes_on_the_results": {"notes": ["By Löwdin's projections in the DFT code, Pt's d orbitals hold 9.07 electrons, and dxy + dx²−y² − (dxz + dyz)/2 − dz² is −0.01, with z along the axis of Vzz. These counts move charge from anions to cations, so they compare only between sites with like neighbours, and to about 0.03 electron. A positive imbalance makes Vzz more positive, but uneven p orbitals, which aren't counted, often outweigh it.", "The gradient at Pt is what is left of large parts that cancel.", "At Co1 and Co2, a coarser mesh of k-points may change the gradient by up to a quarter, or by 0.04 × 10²¹ V/m² where it is small.", "Where the asymmetry is near 1, Vzz's sign and axis say little."]}, "run_times": {"this_property": ["r²SCAN single point with electric field gradients (12 atoms, 1,188 k-points, spin-polarised): 79 s on 16 vCPUs (Intel Xeon).", "r²SCAN single point with electric field gradients on a coarser k-mesh as a check (12 atoms, 600 k-points, spin-polarised): 1.8 min on 16 vCPUs (Intel Xeon).", "r²SCAN single point (12 atoms, 600 k-points, spin-polarised): 74 s on 16 vCPUs (AMD EPYC).", "Together these used 70 vCPU-minutes."]}}